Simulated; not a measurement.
{"material": "amorphous Si₃N₄", "defect": "electrons trapped by the film itself, singly and as a closed-shell pair", "method": "These results are calculated by density functional theory, in the hybrid HSE06 unless a key names another functional. The film is modelled by 6 periodic cells, with no surface, which were chosen from 32 for a low energy, a wide gap and few dangling bonds. First learned NEP potentials quenched them from the melt at about 20 K/ps and a chosen density, with springs against gas molecules, and the learned PET-MAD-S 1.6 annealed those. r²SCAN then aged each by keeping whichever of over 100 local disturbances lowered it, and r²SCAN+rVV10 relaxed it to zero stress. Plain r²SCAN then relaxed its atoms once more. Each site is one cell, with the deepest trap that was found in it at each charge. A pair can lie elsewhere than a single carrier, or switch several bonds, so U needn't be one trap's. Our plane-wave PAW DFT code relaxed each charge at fixed volume and spin, first in r²SCAN (500 eV) from distorted starts and from the neighbouring charges' structures, and then in HSE06 (450 eV) from the best of those, at Γ. Spin–orbit coupling and zero-point motion are left out. Charged cells have Kumagai and Oba's correction, and vertical levels that of Gake et al., both in our own code, with the film's dielectric constants from perturbation theory in r²SCAN, at Γ in one to three of its cells.", "known_error": "In our tests, mostly on vacancies, H and main-group guests in oxides and nitrides, a site's thermodynamic level in HSE06 moved by 0.05 eV in VASP at the same structures (root mean square), by 0.2 in a cell four times as large, and by 0.2 with 60% more starts, which moved a mean of six sites by 0.1. Most hardly moved, and a few by 1 eV or more. Those starts moved HSE06's vertical levels by 0.4 eV, and formation energies in both HSE06 and r²SCAN by 0.2, apart from two sites in Si₃N₄. Where we compared them, HSE06's gaps of such cells lay from about 1.5 eV under measured ones (SiO₂ and AlN) to about 1 over (Nb₂O₅), so whether a level near an edge is in a real film's gap isn't settled.", "check_against_measurements": "We found no measured level of an identified defect in an amorphous nitride. In HSE06, eleven vertical levels in amorphous oxides were 0.9 eV from measured absorption, photoemission and detrapping energies (root mean square), which misses our bar of 0.6, though an absorption also has the attraction that these leave out. The error in a change was 1.2 eV, against 2.1 for predicting none. HSE06's thermodynamic levels in two silicate glasses failed against redox potentials in melts: under 80% of pairs were in order, and changes were worse than predicting none. A melt compensates each charge and these cells don't, and the errors follow the defect's charge, by about 1 eV for each unit.", "definitions": "A level is the Fermi level at which two relaxed charges are equal in energy, whatever barrier lies between them. A vertical level keeps the atoms of its first charge, and has no attraction between electron and hole. Each method's edges are its own highest filled and lowest empty levels of the same cell with nothing added. They can be tail states, and they and the film's own traps can lie on the miscoordinated atoms that a fast quench leaves. U is the level at which a charge gains an electron less that at which it loses one. A carrier counts as spread if under about half of it lies in a sphere of 15 atoms' volume. So small a cell can't hold a shallow, hydrogen-like state. A state with no unpaired electron is spin-restricted. Each method has its own state of each charge, which is the lowest that it found, except that one with a spread carrier has to be 0.7 eV lower to count. Charges that weren't tried can be lower, as the film itself can trap further carriers. A bond is any contact within 0.45 Å of the covalent radii's sum that no third atom bridges at over 80°.", "charges_tried": ["0", "−1", "−2"], "sites": 6, "levels": [{"charges": "0/−1", "above_valence_edge_in_hse06_ev": {"mean": 3.05, "standard_deviation": 0.23, "sites": 6}, "below_conduction_edge_in_hse06_ev": {"mean": 1.16, "standard_deviation": 0.17, "sites": 6}, "above_valence_edge_by_site_in_hse06_ev": [3.18, 3.41, 3.07, 2.74, 2.92, 3.0], "above_valence_edge_in_r2scan_ev": {"mean": 2.34, "standard_deviation": 0.22, "sites": 6}}, {"charges": "−1/−2", "above_valence_edge_in_hse06_ev": {"mean": 3.02, "standard_deviation": 0.29, "sites": 6}, "below_conduction_edge_in_hse06_ev": {"mean": 1.18, "standard_deviation": 0.33, "sites": 6}, "above_valence_edge_by_site_in_hse06_ev": [3.08, 3.31, 2.82, 2.56, 3.09, 3.29], "above_valence_edge_in_r2scan_ev": {"mean": 2.45, "standard_deviation": 0.29, "sites": 6}}, {"charges": "0/−2", "above_valence_edge_in_hse06_ev": {"mean": 3.04, "standard_deviation": 0.24, "sites": 6}, "below_conduction_edge_in_hse06_ev": {"mean": 1.17, "standard_deviation": 0.24, "sites": 6}, "above_valence_edge_by_site_in_hse06_ev": [3.13, 3.36, 2.94, 2.65, 3.01, 3.14], "above_valence_edge_in_r2scan_ev": {"mean": 2.39, "standard_deviation": 0.24, "sites": 6}}], "vertical_levels": [{"from_charge": "−1", "to_charge": "0", "above_valence_edge_in_hse06_ev": {"mean": 1.39, "standard_deviation": 0.46, "sites": 6}, "below_conduction_edge_in_hse06_ev": {"mean": 2.82, "standard_deviation": 0.5, "sites": 6}, "above_valence_edge_by_site_in_hse06_ev": [0.72, 1.9, 1.58, 1.06, 1.8, 1.24]}, {"from_charge": "−1", "to_charge": "−2", "above_valence_edge_in_hse06_ev": {"mean": 4.41, "standard_deviation": 0.42, "sites": 5}, "below_conduction_edge_in_hse06_ev": {"mean": -0.18, "standard_deviation": 0.37, "sites": 5}, "above_valence_edge_by_site_in_hse06_ev": [4.29, 4.96, 4.67, 3.85, null, 4.27], "notes_on_hse06": ["At 3 of the 6 sites it lies within the conduction band.", "At 1 of the 6 sites there is no value, as a carrier lay away from the defect, the orbital nearest the gap wasn't the defect's, the changed state wasn't found on it, or a calculation failed. The mean leaves such sites out."]}, {"from_charge": "−2", "to_charge": "−1", "above_valence_edge_in_hse06_ev": {"mean": 1.43, "standard_deviation": 0.49, "sites": 6}, "below_conduction_edge_in_hse06_ev": {"mean": 2.78, "standard_deviation": 0.61, "sites": 6}, "above_valence_edge_by_site_in_hse06_ev": [1.9, 0.88, 1.05, 1.34, 1.29, 2.13]}], "u_by_charge_in_hse06_ev": {"−1": {"mean": -0.03, "standard_deviation": 0.21, "sites": 6}}, "states_in_hse06": [{"charge": "0", "sites_where_it_is_the_lowest_of_the_charges_tried_somewhere_in_the_gap": 6, "sites_by_unpaired_electrons": {"0": 6}}, {"charge": "−1", "sites_by_where_its_carriers_lie": {"bound": 6}, "sites_where_it_is_the_lowest_of_the_charges_tried_somewhere_in_the_gap": 2, "sites_by_unpaired_electrons": {"1": 6}, "sites_by_element_with_most_spin": {"Si": 6}}, {"charge": "−2", "sites_by_where_its_carriers_lie": {"bound": 6}, "sites_where_it_is_the_lowest_of_the_charges_tried_somewhere_in_the_gap": 6, "sites_by_unpaired_electrons": {"0": 6}}], "film": {"cells": 6, "atoms_in_a_cell": {"N": 64, "Si": 48}, "atoms_of_all_its_cells_by_number_of_bonds_in_r2scan": {"N": {"2": 9, "3": 355, "4": 20}, "Si": {"4": 277, "5": 11}}, "density_in_r2scan_rvv10_g_per_cm3": 3.07, "static_dielectric_constant_in_r2scan": 8.51, "electronic_dielectric_constant_in_r2scan": 4.21, "gap_in_hse06_ev": 4.21, "gap_in_r2scan_ev": 3.29}, "run_times": ["a batch of r²SCAN relaxations in our DFT code, 56 runs (112 atoms): 8 to 430 s each on 16 vCPUs (AMD EPYC).", "a batch of HSE06 relaxations in our DFT code, 24 runs (112 atoms): 22 to 667 s each on 16 vCPUs (AMD EPYC).", "a batch of HSE06 single points in our DFT code, 6 runs (112 atoms): 77 to 115 s each on 16 vCPUs (AMD EPYC)."]}